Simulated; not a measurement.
{"formula": "Nb5Sn", "space_group": "Cmmm", "property": "orbital make-up of the electronic states", "method": {"name": "r²SCAN, with Löwdin's projections of the states", "program": "our DFT code", "known_error": "In our tests on 61 crystals, our DFT code and VASP agreed within 0.05 eV on a centre and 1 point on a share nine times in ten, but another choice of orbitals often changes a share by 10 to 60% of itself, and typically moves a centre by 0.1 eV, or by 0.3 for an early metal's d and 0.7 for a metal's p."}, "notes": ["Our DFT code projects the states on free atoms' orbitals, made orthogonal by Löwdin's method, and our own script averages over energy, so counts and shares are approximate.", "A shell's centre is the mean energy of the middle 80% of its filled states, over all its element's atoms, and its marks are the means around their 10% and 90% points. Its count includes its share of the bonds, so a formally empty shell has one too.", "Energies are from the Fermi level, and states are counted down to −17 eV. A shell may have gaps between its marks, so its centre is a mean and needn't be a level. Weight in a distant band can pull a mark far out, and the centre too.", "Densities of states are of both spins, and are converged to about 5%, except beside narrow peaks and in dips. Those at the Fermi level are averaged over about 0.1 eV, so beside a steep edge they take in its tail.", "The rest of the states lies in shells that aren't named, such as most elements' outer s, or in no orbital, as between the atoms. Most metals' empty p shells aren't projected on, so their neighbours' counts and shares take in part of that weight.", "These states are calculated without spin–orbit coupling, which would split Sn 5p."], "structure": {"cell": {"a": 4.625, "b": 13.806, "c": 3.48}, "sites": [["Nb", "2a", 0, 0, 0], ["Nb", "4i", 0, 0.3248, 0], ["Nb", "4j", 0, 0.1614, 0.5], ["Sn", "2c", 0.5, 0, 0.5]], "relaxed_in": "r²SCAN", "starting_structure": "a calculated one from the Alexandria database"}, "values": {"filled_shells": {"Nb 4d": {"electrons_per_atom": 4.3, "centre_eV": -1.82, "lower_mark_eV": -3.7, "upper_mark_eV": -0.5}, "Sn 5s": {"electrons_per_atom": 1.2, "centre_eV": -8.42, "lower_mark_eV": -9.4, "upper_mark_eV": -5.1}, "Sn 5p": {"electrons_per_atom": 2.9, "centre_eV": -3.3, "lower_mark_eV": -5.0, "upper_mark_eV": -1.0}}, "states_at_the_fermi_level_per_eV_per_atom": 0.82, "mean_states_per_eV_per_atom_in_ranges_from_the_fermi_level": {"−1.5 to 0 eV": 1.15, "−0.3 to 0 eV": 0.88, "0 to 0.3 eV": 0.71, "0 to 1.5 eV": 0.72}, "shares_at_the_fermi_level_percent": {"Nb 4d": 83, "Sn 5p": 5, "the rest": 12}, "states_at_the_fermi_level_per_eV_per_atom_of_its_element": {"Nb 4d": 0.82, "Sn 5s": 0.02, "Sn 5p": 0.23}}, "ground_state": {"method": "r²SCAN", "program": "our DFT code", "energy_above_hull_meV_per_atom": 28, "magnetic_order": "none"}, "notes_on_the_results": {"notes": ["Within 1.5 eV of the Fermi level the density of states, per eV and atom and averaged over about 0.1 eV, is highest (1.41) at −1.05 eV. Within 1.5 eV of the Fermi level it is lowest (0.57) at +0.75 eV."]}, "run_times": {"this_property": ["Our DFT code, r²SCAN single point with density of states (6 atoms, 640 k-points, 4,275-point k-mesh for the density of states): 24 s on 16 vCPUs (AMD EPYC)."]}}